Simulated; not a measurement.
{"formula": "Y4Ni3Al16", "space_group": "P4/mmm", "property": "plasma frequency and Fermi velocity", "method": {"name": "r²SCAN", "program": "The DFT code and BoltzTraP2 26.3.1", "known_error": "In our tests on 28 metals, its plasma frequencies missed the measured ones by 13% in the median and were mostly too high, most of all in the magnets Fe and FeSn, at 1.7 and 2.6 times the measured."}, "notes": ["BoltzTraP2 interpolated the bands from 888 irreducible k-points. The sums over the Fermi surface are at 300 K, without spin–orbit coupling. The plasma frequency is Drude's, unscreened. All electrons are taken to have one mean free path λ, which isn't calculated. Correlations that make electrons heavier are left out."], "values": {"plasma_frequency_eV": 3.14, "rms_fermi_velocity_1e5_m_per_s": 5.24, "resistivity_times_mean_free_path_1e-16_ohm_m2": 28.5, "lowest_plasma_frequency_eV": 2.03, "highest_plasma_frequency_eV": 3.56, "resistivity_times_mean_free_path_along_best_axis_1e-16_ohm_m2": 22.7, "resistivity_times_mean_free_path_along_worst_axis_1e-16_ohm_m2": 58.8}, "structure": {"cell": {"a": 6.025, "c": 11.059}, "sites": [["Y", "4i", 0, 0.5, 0.1911], ["Ni", "1a", 0, 0, 0], ["Ni", "2e", 0, 0.5, 0.5], ["Al", "2g", 0, 0, 0.2195], ["Al", "2h", 0.5, 0.5, 0.1975], ["Al", "4j", 0.2786, 0.2786, 0], ["Al", "8r", 0.2528, 0.2528, 0.3821]], "relaxed_in": "r²SCAN", "starting_structure": "a calculated one from the Alexandria database"}, "ground_state": {"method": "r²SCAN", "program": "dft", "energy_above_hull_meV_per_atom": 35, "magnetic_order": "none"}, "notes_on_the_results": {"notes": ["The plasma frequency is 3.56 eV in the ab plane and 2.03 along c, with a root mean square of 3.14. On their own k-mesh, these sums have 0.24 states per eV and atom at the Fermi level.", "The resistivity times λ is 22.7 × 10⁻¹⁶ Ω m² in the ab plane and 58.8 along c, with a harmonic mean of 28.5."]}, "run_times": {"this_property": ["r²SCAN single point with band energies, 9 runs (23 atoms, 128 k-points): from 11 s (bands at 30 k-points) to 55 s (bands at 888 k-points) on 16 vCPUs (AMD EPYC), summing to 4.3 min.", "BoltzTraP2, band interpolation and Boltzmann transport, 5 runs (23 atoms): from 3 s (7 bands, 30 irreducible k-points) to 9 s (8 bands, 888 irreducible k-points) on 4 vCPUs (Intel Xeon), summing to 25 s.", "Together these used 70 vCPU-minutes."]}}